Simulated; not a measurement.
{"material": "amorphous Al₅₆B₄₄ oxynitride with 39% N", "family": "silicate glasses and oxynitrides", "design": {"base": "B", "second": "Al", "second_percent": 56, "third": null, "third_percent": 0, "fourth": null, "fourth_percent": 0, "nitrogen": 39}, "nominal_atomic_percent": {"Al": 24.83, "B": 19.51, "N": 21.71, "O": 33.95}, "method": "One cell of this glass, which learned potentials quenched from the melt and DFT then relaxed. One cell's values scatter about the glass's. Springs kept the hot anions from pairing. So fast a quench leaves more disorder than a real glass has, and the composition may really crystallise or unmix. VASP then calculated the cells in r²SCAN+rVV10 at one k-point, without spin. A cell counts as relaxed if no force is over 0.15 eV/Å. A learned potential proposes how the ions follow a strain or a field, and directions in which it slides are pinned. That can leave one cell's modulus a fifth too high. The moduli are Voigt's averages, an upper bound. Neighbours are counted within 1.32 times the cation's usual distance to its three nearest anions, and their means are over the cations. The mean bond length averages each kind of bond's median. The formation energy is from the elements' crystals and molecules, whose runs had their own cutoff and k-meshes, with no correction. The electrons' responses are plain r²SCAN's. The spectrum is of independent electrons on a finer mesh, with the empty bands raised by HSE06's shift. Tauc's line is fitted where α is 30,000 to 200,000 per cm, and no gap is given where it ends well below the cells' lowest transitions. The index is at 633 nm, from ε∞ in a finite field, with that spectrum's dispersion.", "check_against_measurements": {"summary": "Against measurements on dense films and bulk glasses of oxides and oxynitrides, this method's mean error, and its root-mean-square error in a change, were: density 1% low and 5% (45 cases); Young's modulus 18% low and 21% (29 cases); index 1% high and 3% (34 cases); dielectric constant κ 3% low and 37% (76 cases); Tauc gap 13% low and 23% (31 cases, and 1 with no value). Over amorphous materials of all sorts, they were 1% high and 2% for 50 bond lengths, and 1% high and 13% for 53 coordination numbers. No formation energy or thermal conductivity was compared.", "properties": {"density": {"bar": "met", "least_change_taken_as_resolved": "12%"}, "Young's modulus": {"bar": "missed, with an error in a change of 21% (23% among films), against a bar of 11% and 64% for predicting no change", "least_change_taken_as_resolved": "26%"}, "refractive index": {"bar": "missed, with an error in a change of 4.1% among films, against a bar of 3.5% and 19% for predicting no change", "least_change_taken_as_resolved": "7%"}, "dielectric constant κ": {"bar": "missed, with an error in a change of 37% (45% among films), against a bar of 15% and 90% for predicting no change", "least_change_taken_as_resolved": "57%"}, "Tauc gap": {"bar": "missed, with an error in a change of 23%, against a bar of 9% and 39% for predicting no change", "least_change_taken_as_resolved": "26%"}, "mean bond length": {"bar": "missed, with an error in a change of 2.7% among films, against a bar of 2% and 22% for predicting no change", "least_change_taken_as_resolved": "4%"}, "mean coordination number": {"bar": "missed, with an error in a change of 13% (15% among films), against a bar of 10% and 69% for predicting no change", "least_change_taken_as_resolved": "17%"}}}, "caution": "Some of these results are doubtful; see the notes after them.", "atoms_in_the_cell": {"Al": 24, "B": 19, "N": 21, "O": 33}, "density_g_per_cm3": 2.59, "youngs_modulus_gpa": 134.184, "mean_coordination": 3.698, "mean_bond_length_angstrom": 1.694, "formation_energy_ev_per_atom": -2.152, "static_dielectric_constant": 6.792, "refractive_index": 1.742, "tauc_gap_ev": 5.31, "bulk_modulus_gpa": 98.031, "shear_modulus_gpa": 52.751, "electronic_dielectric_constant": 2.969, "hse06_gap_between_levels_at_gamma_ev": 4.353, "failures": [], "structure_from_the_learned_potential": {"cubic_cell_side_angstrom": 10.252, "positions_angstrom": {"Al": [[3.749, 5.802, 1.218], [6.593, 2.367, 8.211], [6.483, 2.282, 5.053], [2.782, 1.162, 1.607], [8.648, 7.527, 3.639], [1.011, 7.895, 4.689], [0.065, 9.642, 2.384], [1.689, 1.811, 8.663], [3.281, 8.516, 2.486], [3.68, 9.691, 9.494], [5.097, 0.051, 4.548], [3.242, 2.043, 4.694], [7.769, 0.261, 2.868], [8.649, 3.555, 6.818], [8.46, 8.358, 6.17], [3.711, 4.332, 8.466], [8.283, 3.692, 9.947], [3.292, 8.747, 5.509], [7.974, 4.633, 3.834], [5.4, 6.729, 9.384], [5.975, 7.276, 3.803], [5.786, 9.266, 7.604], [1.576, 3.705, 0.304], [1.998, 6.564, 7.417]], "B": [[0.647, 9.851, 9.859], [4.265, 5.564, 3.97], [6.934, 1.229, 0.512], [1.998, 7.606, 10.211], [0.854, 4.196, 7.608], [0.813, 2.664, 5.862], [6.68, 6.962, 7.393], [0.424, 6.771, 1.815], [4.553, 1.534, 8.226], [9.427, 4.82, 1.246], [1.987, 10.084, 3.774], [9.627, 2.232, 3.581], [9.805, 5.83, 5.988], [4.728, 5.926, 6.46], [3.027, 3.766, 2.73], [0.112, 0.048, 7.405], [0.481, 0.573, 5.181], [7.244, 6.054, 1.446], [5.32, 9.954, 1.752]], "N": [[2.015, 9.923, 2.346], [5.057, 9.082, 2.908], [1.87, 3.817, 8.658], [8.077, 5.02, 0.902], [5.695, 0.672, 8.194], [0.55, 5.509, 7.013], [3.093, 2.361, 2.895], [7.395, 2.132, 9.955], [6.553, 0.372, 1.475], [3.09, 0.118, 4.644], [7.433, 6.292, 2.928], [7.281, 8.112, 7.554], [0.124, 3.06, 7.071], [4.91, 6.234, 5.081], [9.687, 7.129, 5.3], [5.751, 6.035, 7.529], [0.468, 0.43, 8.72], [4.799, 2.934, 8.229], [0.627, 9.707, 4.3], [0.085, 1.892, 4.798], [2.592, 4.496, 1.573]], "O": [[1.033, 0.496, 6.454], [6.358, 6.743, 0.632], [3.494, 5.526, 7.041], [9.308, 1.165, 2.72], [1.963, 1.947, 0.256], [9.284, 9.674, 6.887], [2.721, 7.78, 4.031], [10.025, 3.837, 0.421], [2.304, 6.947, 9.038], [8.784, 4.909, 5.605], [4.774, 8.392, 8.9], [6.819, 0.684, 4.269], [10.142, 5.561, 2.141], [7.406, 2.349, 6.539], [6.598, 3.717, 4.176], [4.638, 6.196, 2.757], [4.215, 0.068, 0.869], [8.616, 9.022, 2.732], [0.823, 7.068, 0.578], [9.176, 3.467, 3.302], [4.336, 5.406, 9.828], [7.884, 4.012, 8.307], [3.159, 7.497, 1.004], [1.988, 7.953, 6.348], [1.976, 9.121, 9.898], [7.319, 8.119, 4.788], [4.955, 9.107, 5.984], [3.485, 4.465, 3.913], [0.361, 7.664, 2.864], [10.101, 9.705, 0.637], [4.862, 1.737, 5.286], [3.276, 0.882, 8.443], [2.14, 2.87, 5.758]]}}, "structure_relaxed_by_dft": {"cubic_cell_side_angstrom": 10.24, "positions_angstrom": {"Al": [[3.737, 5.789, 1.219], [6.596, 2.364, 8.199], [6.47, 2.303, 5.029], [2.812, 1.153, 1.601], [8.635, 7.53, 3.645], [1.021, 7.89, 4.687], [0.076, 9.641, 2.391], [1.722, 1.778, 8.654], [3.287, 8.496, 2.477], [3.652, 9.639, 9.482], [5.091, 0.069, 4.544], [3.245, 2.057, 4.694], [7.774, 0.282, 2.839], [8.61, 3.593, 6.805], [8.449, 8.374, 6.166], [3.699, 4.312, 8.463], [8.282, 3.685, 9.936], [3.306, 8.737, 5.506], [7.962, 4.653, 3.832], [5.39, 6.706, 9.374], [5.959, 7.279, 3.799], [5.807, 9.239, 7.603], [1.567, 3.677, 0.297], [1.994, 6.557, 7.406]], "B": [[0.618, 9.841, 9.851], [4.247, 5.564, 3.977], [6.932, 1.19, 0.451], [1.97, 7.586, 10.197], [0.837, 4.189, 7.59], [0.811, 2.671, 5.853], [6.691, 6.932, 7.372], [0.418, 6.759, 1.825], [4.571, 1.509, 8.221], [9.401, 4.789, 1.287], [2.003, 10.073, 3.771], [9.635, 2.24, 3.576], [9.781, 5.85, 5.994], [4.715, 5.915, 6.463], [3.016, 3.759, 2.726], [0.1, 0.081, 7.395], [0.486, 0.572, 5.181], [7.235, 6.041, 1.45], [5.338, 9.911, 1.732]], "N": [[2.028, 9.913, 2.346], [5.068, 9.06, 2.898], [1.853, 3.777, 8.633], [8.048, 4.977, 0.936], [5.725, 0.666, 8.178], [0.534, 5.519, 7.017], [3.11, 2.356, 2.892], [7.427, 2.11, 9.917], [6.567, 0.329, 1.43], [3.103, 0.121, 4.636], [7.419, 6.304, 2.928], [7.301, 8.076, 7.562], [0.091, 3.081, 7.027], [4.896, 6.236, 5.083], [9.679, 7.141, 5.297], [5.732, 6.032, 7.526], [0.445, 0.442, 8.718], [4.793, 2.913, 8.246], [0.639, 9.704, 4.297], [0.123, 1.893, 4.771], [2.568, 4.489, 1.574]], "O": [[1.04, 0.512, 6.46], [6.362, 6.73, 0.616], [3.478, 5.509, 7.043], [9.317, 1.181, 2.696], [1.977, 1.926, 0.257], [9.251, 9.719, 6.844], [2.724, 7.784, 4.025], [10.014, 3.832, 0.432], [2.29, 6.917, 9.031], [8.732, 4.944, 5.602], [4.775, 8.371, 8.889], [6.806, 0.711, 4.229], [10.108, 5.557, 2.169], [7.384, 2.38, 6.518], [6.575, 3.736, 4.144], [4.629, 6.191, 2.754], [4.214, 0.04, 0.851], [8.615, 9.026, 2.756], [0.795, 7.041, 0.575], [9.172, 3.481, 3.316], [4.324, 5.382, 9.822], [7.878, 4.047, 8.306], [3.137, 7.483, 1.003], [1.998, 7.949, 6.347], [1.945, 9.096, 9.876], [7.305, 8.11, 4.797], [4.965, 9.107, 5.985], [3.453, 4.473, 3.924], [0.368, 7.666, 2.863], [10.073, 9.682, 0.649], [4.86, 1.752, 5.287], [3.288, 0.838, 8.429], [2.15, 2.872, 5.771]]}}, "notes_on_the_results": {"known_limit": "Over the 6 cells of amorphous Al₅₆B₄₄ oxynitride with 39% N, 6 of the 114 B atoms have only two neighbours. The learned potential's fast quench often leaves such atoms, so boron's coordination here, and the properties that depend on it, needn't be a real glass's."}, "run_times": ["melt and quench on the learned potential PET-MAD-S 1.6 (with VASP's single points, to correct its pressure), 6 runs (97 to 99 atoms): 5,778 to 6,506 s each on 4 vCPUs (AMD EPYC).", "r²SCAN+rVV10 relaxation in VASP, 6 runs (97 to 99 atoms): 263 to 509 s each on 16 vCPUs (AMD EPYC).", "r²SCAN response to a field in VASP, 4 runs (97 atoms): 503 to 1,112 s each on 16 vCPUs (AMD EPYC).", "r²SCAN+rVV10 force constants in VASP, 4 runs (97 atoms): 565 to 1,148 s each on 16 vCPUs (AMD EPYC).", "r²SCAN+rVV10 elastic constants in VASP, 6 runs (97 to 99 atoms): 424 to 934 s each on 16 vCPUs (AMD EPYC, Intel Xeon).", "HSE06 levels in VASP, 4 runs (97 atoms): 76 to 105 s each on 16 vCPUs (AMD EPYC, Intel Xeon).", "r²SCAN optical spectrum in VASP, 4 runs (97 atoms): 336 to 507 s each on 16 vCPUs (AMD EPYC)."]}